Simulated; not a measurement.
{"formula": "CaMnRhAs2", "space_group": "I-4m2", "property": "plasma frequency and Fermi velocity", "method": {"name": "r²SCAN", "program": "The DFT code and BoltzTraP2 26.3.1", "known_error": "In our tests on 28 metals, its plasma frequencies missed the measured ones by 13% in the median and were mostly too high, most of all in the magnets Fe and FeSn, at 1.7 and 2.6 times the measured."}, "notes": ["BoltzTraP2 interpolated the bands from 853 irreducible k-points. The sums over the Fermi surface are at 300 K, without spin–orbit coupling, averaged over magnetic domains. The plasma frequency is Drude's, unscreened. All electrons are taken to have one mean free path λ, which isn't calculated. Correlations that make electrons heavier are left out.", "These are the figures of the magnetic order that is given, and can change much with that order.", "The remaining notes are on the crystal's structure and ground state.", "r²SCAN can give a metal moments that are too large, or that the real one lacks, and can choose the wrong order."], "caution": "The crystal's structure or ground state is in some doubt; see the notes after the results.", "structure": {"cell": {"a": 4.016, "c": 11.608}, "sites": [["Ca", "2a", 0, 0, 0], ["Mn", "2c", 0, 0.5, 0.25], ["Rh", "2d", 0, 0.5, 0.75], ["As", "4e", 0, 0, 0.3765]], "relaxed_in": "r²SCAN", "starting_structure": "a calculated one from the Alexandria database"}, "values": {"plasma_frequency_eV": 2.66, "rms_fermi_velocity_1e5_m_per_s": 3.55, "resistivity_times_mean_free_path_1e-16_ohm_m2": 25.7, "lowest_plasma_frequency_eV": 2.39, "highest_plasma_frequency_eV": 2.79, "resistivity_times_mean_free_path_along_best_axis_1e-16_ohm_m2": 23.0, "resistivity_times_mean_free_path_along_worst_axis_1e-16_ohm_m2": 33.6}, "ground_state": {"method": "r²SCAN", "program": "dft", "energy_above_hull_meV_per_atom": 97, "magnetic_order": "antiferromagnetic"}, "notes_on_the_results": {"notes": ["The plasma frequency is 2.79 eV in the ab plane and 2.39 along c, with a root mean square of 2.66. On their own k-mesh, these sums have 0.40 states per eV and atom at the Fermi level.", "The resistivity times λ is 23.0 × 10⁻¹⁶ Ω m² in the ab plane and 33.6 along c, with a harmonic mean of 25.7.", "The remaining notes are on the crystal's structure and ground state.", "In its magnetic order, a distortion strains the crystal by up to 0.4% and shifts atoms by up to 0.02 Å, which is averaged out in the structure that is given."]}, "run_times": {"this_property": ["r²SCAN single point with band energies, 6 runs (10 atoms, 480 k-points, spin-polarised): from 44 s (bands at 132 k-points) to 87 s (bands at 320 k-points) on 16 vCPUs (AMD EPYC), summing to 6.1 min.", "BoltzTraP2, band interpolation and Boltzmann transport, 3 runs (10 atoms, 10 bands): from 5 s (132 irreducible k-points) to 8 s (853 irreducible k-points) on 4 vCPUs (AMD EPYC), summing to 18 s.", "Together these used 98 vCPU-minutes."]}}